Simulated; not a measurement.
{"formula": "LaTi6O12", "space_group": "Cm", "property": "Bader charges", "method": {"name": "r²SCAN+U (U = 1.4 eV on Ti), with Bader's analysis of the density", "program": "our DFT code", "known_error": "In our tests on over 100 crystals, our DFT code's and VASP's mean charges of an element differed by 0.01 e in the median, and by about 0.3 e at most, in perchlorates, where our DFT code's match a calculation with all the electrons."}, "notes": ["Sites are numbered by element in the order of the structure's list, and are given only where an element's atoms differ by 0.05 e or more.", "A Bader charge is not an oxidation state: in a salt it's usually smaller, and in an alloy it also counts how the atoms share the space.", "Our own script averages the atoms' charges, and gives any maximum of the density on a bond between two like atoms of a non-metal or metalloid to those atoms.", "The remaining notes are on the crystal's structure and ground state.", "r²SCAN+U can choose the wrong magnetic order, or give one to a crystal that really has none.", "A U can give moments to a compound with one d electron that really has none, as it does the metal SrVO₃, and VO₂, whose ions really pair.", "With a U, an order of the d orbitals can distort a crystal far more than it really does."], "caution": "The crystal's structure or ground state is in some doubt; see the notes after the results.", "values": {"mean_charges_e": {"La": 2.26, "Ti": 2.22, "O": -1.3}, "charges_of_unlike_sites_e": {"Ti1": 2.09, "Ti2": 2.08, "Ti3": 2.16, "Ti4": 2.1, "Ti5": 2.23, "Ti6": 2.35, "Ti7": 2.34, "Ti8": 2.18, "O1": -1.28, "O2": -1.3, "O3": -1.32, "O4": -1.26, "O5": -1.29, "O6": -1.29, "O7": -1.33, "O8": -1.29, "O9": -1.31, "O10": -1.25, "O11": -1.32, "O12": -1.32, "O13": -1.31, "O14": -1.33, "O15": -1.25, "O16": -1.29}, "mean_basin_volumes_Å3": {"La": 22.0, "Ti": 7.3, "O": 12.9}}, "structure": {"cell": {"a": 13.691, "b": 9.012, "c": 9.476, "beta": 130.76}, "sites": [["La", "4b", 0, 0.2352, 0], ["Ti", "2a", 0.1593, 0, 0.8387], ["Ti", "2a", 0.3625, 0, 0.5547], ["Ti", "2a", 0.6489, 0, 0.4782], ["Ti", "2a", 0.8312, 0, 0.1953], ["Ti", "4b", 0.1368, 0.1587, 0.4803], ["Ti", "4b", 0.1611, 0.3306, 0.8273], ["Ti", "4b", 0.342, 0.1671, 0.2064], ["Ti", "4b", 0.3507, 0.3356, 0.5455], ["O", "2a", 0.1349, 0, 0.6169], ["O", "2a", 0.1689, 0, 0.3689], ["O", "2a", 0.209, 0, 0.0878], ["O", "2a", 0.4537, 0, 0.2747], ["O", "2a", 0.5453, 0, 0.7635], ["O", "2a", 0.7876, 0, 0.9486], ["O", "2a", 0.8448, 0, 0.6884], ["O", "2a", 0.8634, 0, 0.4255], ["O", "4b", 0.0397, 0.1774, 0.7705], ["O", "4b", 0.135, 0.3347, 0.6096], ["O", "4b", 0.1552, 0.3273, 0.3499], ["O", "4b", 0.2005, 0.3234, 0.0822], ["O", "4b", 0.2954, 0.1777, 0.9496], ["O", "4b", 0.3351, 0.1761, 0.6762], ["O", "4b", 0.3649, 0.1735, 0.4197], ["O", "4b", 0.4574, 0.3293, 0.2674]], "relaxed_in": "r²SCAN+U (U = 1.4 eV on Ti)", "starting_structure": "a calculated one from the Materials Project"}, "ground_state": {"method": "r²SCAN+U", "program": "our DFT code", "energy_above_hull_meV_per_atom": 62, "magnetic_order": "ferromagnetic", "kind_of_order_is_decided_in_this_method": false}, "notes_on_the_results": {"notes": ["The remaining notes are on the crystal's structure and ground state.", "The crystal's relaxation began in space group C2/m with 38 atoms in the primitive cell, and didn't keep that symmetry.", "Learned potentials relaxed some other structures of this formula and put them higher, and DFT didn't calculate them, so one may still be lower.", "The magnetic order is undecided, since the lowest states are too close to rank with confidence.", "The gap depends on the order: in r²SCAN+U and on the same k-points, another state, with opposed spins and no net moment, has a gap that is 0.05 eV wider."]}, "run_times": {"this_property": ["Our DFT code, r²SCAN+U single point with Bader charges (38 atoms, 100 k-points, spin-polarised): 2.8 min on 16 vCPUs (AMD EPYC)."]}}